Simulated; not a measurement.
{"formula": "Au6Ga2Al", "space_group": "C2/m", "property": "Mössbauer parameters", "of": {"nucleus": "197Au"}, "method": {"name": "r²SCAN", "program": "dft", "known_error": "Those of linear gold(I) were 11 to 38% too small, and those of square-planar gold(III) up to 1.9 mm/s off, most of all where the measured one is near zero."}, "notes": ["Spin–orbit coupling is left out, which can move the gradients at and beside Au. In our tests it moved some heavy elements' by next to nothing, and Bi's in Bi₂Se₃ by over half.", "Where the asymmetry is near 1, the signs and Vzz's axis say little.", "The line was fitted to shifts from −1.47 to +2.45 mm/s, so one outside that range may be further off."], "values": {"sites": {"Au1": {"isomer_shift_mm_per_s": null, "quadrupole_splitting_mm_per_s": 1.0, "Vzz_1e21_V_per_m2": 9.39, "asymmetry": 0.12, "Vzz_axis": "towards a neighbouring Ga"}, "Au2": {"isomer_shift_mm_per_s": null, "quadrupole_splitting_mm_per_s": 1.33, "Vzz_1e21_V_per_m2": 12.5, "asymmetry": 0.15, "Vzz_axis": "at 80° to its shortest bond (to Ga)"}, "Au3": {"isomer_shift_mm_per_s": null, "quadrupole_splitting_mm_per_s": 1.01, "Vzz_1e21_V_per_m2": 8.52, "asymmetry": 0.85, "Vzz_axis": "at 87° to its shortest bond (to Al)"}}}, "structure": {"cell": {"a": 11.667, "b": 4.617, "c": 7.508, "beta": 127.48}, "sites": [["Au", "4i", 0.162, 0, 0.851], ["Au", "4i", 0.2933, 0, 0.3289], ["Au", "4i", 0.4949, 0, 0.1805], ["Ga", "4i", 0.1313, 0, 0.467], ["Al", "2a", 0, 0, 0]], "relaxed_in": "r²SCAN", "starting_structure": "a calculated one from the Alexandria database"}, "ground_state": {"method": "r²SCAN", "program": "dft", "energy_above_hull_meV_per_atom": 63, "magnetic_order": "none"}, "notes_on_the_results": {"notes": ["The parameters are for atoms at rest. Velocities are for the γ ray of 77.3 keV. The splitting has the sign of eQVzz, for the ground level's tabulated quadrupole moment Q of +547 mb (Stone, IAEA, INDC(NDS)-0833, 2021). A site's number counts its element's sites in the structure's order.", "At Au1 the isomer shift comes out as +1.22 mm/s.", "At Au2 the isomer shift comes out as +2.98 mm/s.", "At Au3 the isomer shift comes out as +1.71 mm/s.", "By Löwdin's projections in the DFT code, Au1's d orbitals hold 9.69 electrons, and dxy + dx²−y² − (dxz + dyz)/2 − dz² is 0.00, with z along the axis of Vzz; Au2's d orbitals hold 9.64 electrons, and dxy + dx²−y² − (dxz + dyz)/2 − dz² is −0.02, with z along the axis of Vzz; Au3's d orbitals hold 9.69 electrons, and dxy + dx²−y² − (dxz + dyz)/2 − dz² is −0.07, with z along the axis of Vzz. These counts move charge from anions to cations, so they compare only between sites with like neighbours, and to about 0.03 electron. A positive imbalance makes Vzz more positive, but uneven p orbitals, which aren't counted, often outweigh it.", "The isomer shift is against a source in Pt, from the density at the nucleus by a straight line that is fitted to the measured shifts of 12 sites. It misses those by nearly a fifth of their range, so the shift isn't given as a value."]}, "run_times": {"this_property": ["r²SCAN single point with electric field gradients (9 atoms, 2,376 k-points): 32 s on 16 vCPUs (Intel Xeon).", "r²SCAN single point with electric field gradients on a coarser k-mesh as a check (9 atoms, 1,176 k-points): 47 s on 4 vCPUs (Intel Xeon).", "r²SCAN single point (9 atoms, 576 k-points): 15 s on 16 vCPUs (AMD EPYC).", "Together these used 16 vCPU-minutes."]}}